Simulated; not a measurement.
{"formula": "SrCa2PbCl8", "space_group": "P2/m", "property": "band gap", "method": {"name": "HSE06, without phonons or spin–orbit coupling, but for the values that name the coupling", "program": "dft", "known_error": "In our tests on ten halides of Tl or Pb, HSE06 without spin–orbit coupling missed the measured gap by 0.3 eV on average, either way."}, "notes": ["The change that spin–orbit coupling makes to the gap is from HSE06 made self-consistent with it.", "In our tests on five halides of Tl or Pb, HSE06's gap with the coupling was 0.4 to 1.0 eV narrower than the measured one.", "Coordinates of k are in the reciprocal axes of the conventional cell."], "structure": {"cell": {"a": 6.342, "b": 8.51, "c": 6.564, "beta": 90.19}, "sites": [["Sr", "1a", 0, 0, 0], ["Ca", "2l", 0.5, 0.2501, 0.5], ["Pb", "1b", 0, 0.5, 0], ["Cl", "2m", 0.2678, 0, 0.6449], ["Cl", "2n", 0.2666, 0.5, 0.6432], ["Cl", "4o", 0.2551, 0.2494, 0.1589]], "relaxed_in": "r²SCAN+rVV10", "starting_structure": "a calculated one from the Alexandria database"}, "values": {"band_gap_eV": 5.38, "gap_type": "indirect", "valence_top_at": "zone-boundary point k = (0.5, 0.5, 0)", "conduction_bottom_at": "zone-boundary point k = (0, 0, 0.5)", "least_direct_gap_eV": 5.53, "least_direct_gap_at": "zone-boundary point k = (0.5, 0.5, 0)", "band_gap_with_spin_orbit_eV": 4.52, "least_direct_gap_with_spin_orbit_eV": 4.59}, "ground_state": {"method": "r²SCAN+rVV10", "program": "dft", "energy_above_hull_meV_per_atom": 48, "band_gap_eV": 4.78, "band_gap_with_spin_orbit_eV": 3.91, "magnetic_order": "none"}, "run_times": {"this_property": ["HSE06 single point with band energies, 2 runs (12 atoms): 8 s (12 k-points, bands at 2 k-points) and 12 s (16 k-points, bands at 5 k-points) on 16 vCPUs (Intel Xeon).", "HSE06+SOC single point with band energies (12 atoms, 12 k-points, bands at 2 k-points): 1.9 min on 16 vCPUs (Intel Xeon).", "Together these used 35 vCPU-minutes."]}}